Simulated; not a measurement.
{"formula": "FeTiO3", "space_group": "Cc", "property": "magnetic ground state among collinear orders", "method": {"name": "r²SCAN+U (U = 2.5 eV on Fe and 1.4 eV on Ti)", "program": "dft", "known_error": "On oxides and halides with a U in our tests, it told rightly whether a magnet has a net moment or is an antiferromagnet in 158 of 184, missed measured ordered moments by 0.3 μB on average, and gave an order to 10 of 11 that really have none. Its competing phases and elements may have used one too. Put on one zero, their energies agreed within 0.13 meV per atom in nine of ten, but about one magnetic run in fifty ended in another state."}, "notes": ["The moments are spins alone, and a site's is that within a sphere whose radius is about 0.4 of its atom's shortest bond.", "The measured crystal that matches it was made under high pressure, and may be only metastable at normal pressure.", "A real form can lie above another if it is made at high pressure or temperature. DFT can also misrank two forms, as r²SCAN puts rutile above anatase, and hcp Co above bcc.", "In our tests on oxides, the gap in r²SCAN with a U missed measured ones by 0.5 eV on average, and was about as often too wide as too narrow.", "With a U, an order of the d orbitals can distort a crystal far more than it really does."], "caution": "Some of these results are doubtful; see the notes after them.", "values": {"magnetic_order": "antiferromagnetic", "kind_of_order_is_decided_in_this_method": true, "net_moment_μB_per_formula_unit": 0.0, "site_moments_μB": {"Fe": [3.4, -3.4]}, "list_of_orders": [{"order": "the ground state's order (spins opposed in all of the Fe–Fe pairs at 3.73 Å, all at 3.77 Å and none at 5.13 Å)", "energy_meV_per_magnetic_atom": -22}, {"order": "spins opposed in all of the Fe–Fe pairs at 3.73 Å, none at 3.77 Å and all at 5.13 Å", "energy_meV_per_magnetic_atom": -21}, {"order": "spins opposed in half of the Fe–Fe pairs at 3.73 Å, all at 3.77 Å and half at 5.13 Å", "energy_meV_per_magnetic_atom": -12.8}, {"order": "spins opposed in half of the Fe–Fe pairs at 3.73 Å, half at 3.77 Å and all at 5.13 Å", "energy_meV_per_magnetic_atom": -12.1}, {"order": "parallel spins", "energy_meV_per_magnetic_atom": 0}]}, "structure": {"cell": {"a": 8.855, "b": 5.16, "c": 5.444, "beta": 122.16}, "sites": [["Fe", "4a", 0, 0.2461, 0], ["Ti", "4a", 0.2087, 0.2448, 0.6403], ["O", "4a", 0.1236, 0.4367, 0.833], ["O", "4a", 0.2498, 0.0687, 0.3311], ["O", "4a", 0.4432, 0.3692, 0.8179]], "relaxed_in": "r²SCAN+U (U = 2.5 eV on Fe and 1.4 eV on Ti)", "starting_structure": "a measured one from the Crystallography Open Database"}, "measured": ["The measured magnetic order is antiferromagnetic, with weak ferromagnetism from canting, by magnetic susceptibility and heat capacity, on a polycrystal, at low temperature (Varga et al., arXiv:0905.3332, 2009).", "A real order can be non-collinear, or repeat over a longer distance than any of the few arrangements that are calculated."], "ground_state": {"method": "r²SCAN+U", "program": "dft", "energy_above_hull_meV_per_atom": 25}, "notes_on_the_results": {"notes": ["By their coarse meshes of k-points, the list's energies can be several meV off.", "The crystal's relaxation began in space group R3c with 10 atoms in the primitive cell, and didn't keep that symmetry.", "The crystal lies 25 meV per atom above another structure of this formula, one from the Materials Project in space group P-1.", "Spins are opposed in all of the Fe–Fe pairs at 3.72 Å and in all at 3.77 Å. The spins form alternating (001) layers, 2.3 Å apart.", "This is the lowest state found from ten collinear starts. The list's distances and energies, per Fe, are from rougher runs with fewer k-points, on the structure relaxed from parallel spins. With the two compared states relaxed and with the full k-points, this state lies 23 meV per Fe below parallel spins. The list leaves out further states, from −12.0 up.", "The electrons with a U may settle in several states, and this is the lowest that a search found in this cell. The orbitals with a U have less symmetry than the starting structure, and the atoms were free to follow. A run that starts from free atoms' orbitals, with high parallel spins, ends instead in another insulating state. Before DFT's relaxation, which may have begun from a structure that a learned potential had relaxed, that lies 3 meV per atom above the lowest state that a search of the orbitals finds."]}}